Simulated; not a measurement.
{"formula": "CuNb3O8", "space_group": "P2_1/c", "property": "point defect", "of": {"defect": "Cu on Nb's site", "site": ["Nb", "4e", 0.2478, 0.7494, 0.4242]}, "method": {"name": "HSE06 supercell at one k-point, with the atoms held where r²SCAN left them after a search in PBEsol, and corrected for its size", "program": "VASP 6.6.1, with our DFT code for the band gap and the permittivities, and pydefect 0.10.1 for the correction"}, "notes": ["VASP then ran HSE06 on four of the defect's structures and on the perfect cell, with the atoms held. Those are the states that were stable in r²SCAN or might become so, with any other spin that lay lowest in PBEsol but that neither of the two could hold, and the hybrid hasn't tested any other charge. The valence-band top is the perfect cell's highest level, moved by r²SCAN's step from its k-point to the true top, and the gap of 1.8 eV is HSE06's by our DFT code.", "Where Cu has a partly filled d or f shell, its levels are less sure, since its structures and spins come from semilocal functionals, and a hybrid too can misplace such a shell.", "Each charge's spin was chosen at a k-point that splits degenerate levels, and in PBEsol unless another came close there, so a higher one may be the true one. Only the nearest neighbours are listed, so longer bonds may be left out.", "The remaining notes are on the crystal's structure and ground state.", "r²SCAN binds monovalent Cu in oxides too weakly against divalent Cu and the metal, by about 0.1 eV for each Cu atom in our test against measurement. So it makes Cu₂O unstable against CuO and Cu, though the real one is stable.", "r²SCAN puts Cu's and Ag's filled d levels too high, so such a compound's gap is typically 0.8 to 1.5 eV too narrow, and can close."], "caution": "Some of these results are doubtful; see the notes after them.", "structure": {"cell": {"a": 7.523, "b": 5.047, "c": 15.314, "beta": 107.35}, "sites": [["Cu", "4e", 0.2409, 0.244, 0.0801], ["Nb", "4e", 0.0164, 0.7448, 0.1645], ["Nb", "4e", 0.2478, 0.7494, 0.4242], ["Nb", "4e", 0.4911, 0.2378, 0.3324], ["O", "4e", 0.0032, 0.0692, 0.0987], ["O", "4e", 0.0849, 0.581, 0.7844], ["O", "4e", 0.1475, 0.0734, 0.4527], ["O", "4e", 0.2349, 0.6025, 0.1549], ["O", "4e", 0.2782, 0.0781, 0.8452], ["O", "4e", 0.3507, 0.6028, 0.5387], ["O", "4e", 0.416, 0.0724, 0.2182], ["O", "4e", 0.4585, 0.5737, 0.8995]], "relaxed_in": "r²SCAN", "starting_structure": "a calculated one from the Materials Project"}, "values": {"host_band_gap_eV": 1.77}, "ground_state": {"method": "r²SCAN", "program": "our DFT code", "energy_above_hull_meV_per_atom": 18, "magnetic_order": "none"}, "notes_on_the_results": {"notes": ["Charges from −2 to −4 were calculated, in a supercell of 96 atoms whose images lie 9.1 Å apart. There, at one mean-value k-point, away from Γ, VASP relaxed eleven defect structures with PBEsol, and then, with r²SCAN, the best at each charge that the defect held. A relaxation stops, often at its first step in the second functional, once it is predicted to gain under 4 meV more in the first or 8 meV in the second, and that gain is counted. One that runs out of steps may have up to 50 meV left. The size correction (after Kumagai and Oba) uses a static permittivity of 28 to 54 by axis. Of three sites it is on the one that is lowest at a charge of −4, by 0.11 and 0.52 eV in PBEsol. Its other charges were started only there, and on another site its levels may differ.", "As the Fermi level rises through the gap, the defect's charge seems to go from 0 to −1, then −2, then −3, then −4. (0/−1) isn't settled: at a charge of 0, a further hole may well be held like the one before it, but this method can't show by how much. (−1/−2) isn't settled: at a charge of −1, a further hole may well be held like the one before it, but this method can't show by how much. (−2/−3) lies 0.74 eV above the valence-band top and 1.03 eV below the conduction-band bottom. (−3/−4) lies 1.33 eV above the valence-band top and 0.44 eV below the conduction-band bottom. It isn't known whether the defect can turn positive.", "Counting from the valence-band top, the study from r²SCAN's energies, in the same gap, has (0/−1) not settled; (−1/−2) not settled; (−2/−3) not settled; (−3/−4) at 1.05 eV. Not all of that study's levels are settled.", "At a charge of −4, it has 5 O at 1.97 to 2.22 Å, where Nb had 5 O at 1.85 to 2.10 Å. At a charge of −3, with one unpaired electron and 71% of the atoms' spin on one Cu, it has 6 O at 2.00 to 2.41 Å, where Nb had 6 O at 1.85 to 2.29 Å. At a charge of −2, with two unpaired electrons and 72% of the atoms' spin on two Cu, it has 6 O at 1.99 to 2.36 Å, where Nb had 6 O at 1.85 to 2.29 Å.", "At a charge of −4, HSE06 leaves a force of 1.5 eV/Å, net of any in the perfect cell, on an atom, so that state might gain up to some tenths of an eV by relaxing."], "on_the_method": {"known_error": "This sort of defect wasn't checked systematically, but donors' levels deeper than 0.1 eV were 0.3 eV from measured ones on average, and anion vacancies' 0.5 eV."}}, "run_times": {"this_property": ["Our DFT code, r²SCAN single point (48 atoms, 18 k-points): 26 s on 4 vCPUs (AMD EPYC).", "Our DFT code, HSE06 single point with band energies (48 atoms, 32 k-points, bands at 2 k-points): 9.2 min on 32 vCPUs (AMD EPYC).", "Our DFT code, r²SCAN single point with band energies (48 atoms, 36 k-points, bands at 4 k-points): 18 s on 16 vCPUs (AMD EPYC).", "Our DFT code, r²SCAN DFPT Γ-point phonons, permittivity and Born charges with their ground state (48 atoms, 48 k-points, further k-points of its own for the field's response): 11 min on 16 vCPUs (AMD EPYC).", "pydefect, finite-size charge corrections, 29 runs: 2 to 6 s each on 4 vCPUs, summing to 90 s.", "Its runs, timed or not, include those on the perfect crystal, and the semilocal search for the defect's structures."]}}